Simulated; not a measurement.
{"formula": "C5H8NO4Tl", "space_group": "P2_1", "property": "one free layer's structure and bands, and the energy to peel it off the crystal", "method": {"name": "r²SCAN+rVV10, with HSE06 for the gap that is marked so", "program": "dft", "known_error": "In our tests its exfoliation energies lay within the wide scatter of measurements for three crystals and 35% under the one measurement for a fourth, the gaps of 11 monolayers were on average a fifth narrower than tunnelling spectra give on a substrate (which itself narrows them), and the ionisation energies of three dichalcogenides were within 0.15 eV of the usual values on a substrate, so that with the narrow gaps their affinities came out 0.4 to 0.6 eV too large, while wide-gap BN's ionisation energy was 1.5 eV too small. Those tests were all without HSE06."}, "notes": ["The layers touch through hydrogen atoms and may be held by hydrogen bonds, which hold none of the crystals in our tests.", "X lies along the layer's a, and Y along its b.", "The layer's other figures leave out spin–orbit coupling.", "The shortest contact between the crystal's layers is O–H.", "The layer was relaxed with about 14 Å of vacuum between its images, keeping its symmetry, and wasn't tested for distortions or unstable vibrations. Its cell is converged to about 0.3% by its stress, with any steps made between relaxations in fixed cells.", "The space group and the ground state are the bulk crystal's, as are the sizes of the errors in the later notes, though their warnings about the method hold for the layer too.", "The remaining notes are on the crystal's structure and ground state.", "The gap in r²SCAN+rVV10 is typically 20 to 30% too narrow, by our tests.", "With spin–orbit coupling a gap in r²SCAN+rVV10 is usually too narrow, so it needn't be nearer the real one than the gap without."], "caution": "Some of these results are doubtful; see the notes after them.", "structure": {"free_layer": {"layer_group_in_its_standard_setting": "p2_111", "cell": {"a": 5.379, "b": 9.03, "gamma": 90.0}, "columns": ["element", "x", "y", "height_Å"], "atoms": [["Tl", 0.9905, 0.3477, -1.374], ["Tl", 0.993, 0.8477, -1.095], ["Tl", 0.493, 0.1523, 1.095], ["Tl", 0.4905, 0.6523, 1.374], ["C", 0.3776, 0.9283, -6.067], ["C", 0.2653, 0.0762, -5.621], ["C", 0.8277, 0.4372, -5.501], ["C", 0.6853, 0.583, -5.333], ["C", 0.2444, 0.084, -4.098], ["C", 0.6548, 0.6316, -3.885], ["C", 0.4971, 0.0825, -3.412], ["C", 0.4956, 0.5276, -3.048], ["C", 0.4898, 0.0942, -1.897], ["C", 0.4933, 0.5621, -1.557], ["C", 0.9933, 0.4379, 1.557], ["C", 0.9898, 0.9058, 1.897], ["C", 0.9957, 0.4724, 3.048], ["C", 0.9971, 0.9175, 3.412], ["C", 0.1548, 0.3684, 3.885], ["C", 0.7444, 0.916, 4.098], ["C", 0.1853, 0.417, 5.333], ["C", 0.3277, 0.5628, 5.501], ["C", 0.7653, 0.9238, 5.621], ["C", 0.8776, 0.0717, 6.067], ["O", 0.225, 0.8304, -6.437], ["O", 0.7303, 0.3392, -6.233], ["O", 0.6081, 0.9128, -5.991], ["O", 0.0341, 0.4265, -4.929], ["O", 0.2835, 0.1039, -1.304], ["O", 0.6963, 0.0935, -1.295], ["O", 0.5178, 0.6954, -1.192], ["O", 0.4591, 0.455, -0.767], ["O", 0.9591, 0.545, 0.767], ["O", 0.0178, 0.3046, 1.192], ["O", 0.1963, 0.9065, 1.295], ["O", 0.7835, 0.8961, 1.304], ["O", 0.5342, 0.5735, 4.929], ["O", 0.1081, 0.0872, 5.991], ["O", 0.2303, 0.6608, 6.233], ["O", 0.725, 0.1696, 6.437], ["N", 0.0136, 0.0907, -6.231], ["N", 0.4409, 0.5703, -6.025], ["N", 0.9409, 0.4297, 6.025], ["N", 0.5136, 0.9093, 6.231], ["H", 0.0242, 0.0677, -7.226], ["H", 0.4676, 0.5063, -6.852], ["H", 0.3649, 0.6762, -6.279], ["H", 0.9302, 0.1961, -6.132], ["H", 0.3793, 0.1681, -5.981], ["H", 0.8842, 0.0138, -5.885], ["H", 0.7894, 0.6693, -5.86], ["H", 0.3075, 0.5148, -5.464], ["H", 0.578, 0.7434, -3.86], ["H", 0.1451, 0.1858, -3.842], ["H", 0.6138, 0.1734, -3.78], ["H", 0.131, 0.991, -3.744], ["H", 0.6008, 0.9818, -3.65], ["H", 0.842, 0.6386, -3.465], ["H", 0.3007, 0.5315, -3.369], ["H", 0.5538, 0.4123, -3.174], ["H", 0.0538, 0.5877, 3.174], ["H", 0.8007, 0.4685, 3.369], ["H", 0.342, 0.3614, 3.465], ["H", 0.1008, 0.0182, 3.65], ["H", 0.631, 0.009, 3.744], ["H", 0.1138, 0.8266, 3.78], ["H", 0.6451, 0.8142, 3.842], ["H", 0.078, 0.2566, 3.86], ["H", 0.8075, 0.4852, 5.464], ["H", 0.2894, 0.3307, 5.86], ["H", 0.3842, 0.9862, 5.885], ["H", 0.8793, 0.8319, 5.981], ["H", 0.4302, 0.8039, 6.132], ["H", 0.8649, 0.3238, 6.279], ["H", 0.9676, 0.4937, 6.852], ["H", 0.5242, 0.9323, 7.226]], "relaxed_in": "r²SCAN+rVV10"}, "bulk_crystal": {"cell": {"a": 9.367, "b": 5.289, "c": 15.175, "beta": 104.97}, "sites": [["Tl", "2a", 0.1764, -0.0088, 0.0808], ["Tl", "2a", 0.3138, 0.5004, 0.9097], ["C", "2a", 0.0057, 0.4873, 0.2265], ["C", "2a", 0.0121, 0.7448, 0.2719], ["C", "2a", 0.0485, 0.9915, 0.8767], ["C", "2a", 0.0674, 0.7286, 0.3754], ["C", "2a", 0.226, 0.6287, 0.4045], ["C", "2a", 0.2895, 0.6764, 0.6245], ["C", "2a", 0.4395, 0.8018, 0.6322], ["C", "2a", 0.4509, 0.9975, 0.7877], ["C", "2a", 0.473, 0.3322, 0.2686], ["C", "2a", 0.4753, 0.4975, 0.1104], ["O", "2a", 0.0581, 0.7814, 0.9175], ["O", "2a", 0.0816, 0.1994, 0.9175], ["O", "2a", 0.1742, 0.8061, 0.5916], ["O", "2a", 0.2474, 0.3961, 0.4134], ["O", "2a", 0.2889, 0.455, 0.6528], ["O", "2a", 0.3264, 0.795, 0.4145], ["O", "2a", 0.3378, 0.457, 0.0838], ["O", "2a", 0.4441, 0.0444, 0.9427], ["N", "2a", 0.0648, 0.9827, 0.4166], ["N", "2a", 0.419, 0.0479, 0.5833], ["H", "2a", 0.0059, 0.1061, 0.5986], ["H", "2a", 0.0399, 0.5637, 0.5971], ["H", "2a", 0.0669, 0.8589, 0.7482], ["H", "2a", 0.0836, 0.8729, 0.2459], ["H", "2a", 0.0983, 0.3292, 0.7443], ["H", "2a", 0.1043, 0.9614, 0.4866], ["H", "2a", 0.1141, 0.3952, 0.2433], ["H", "2a", 0.1343, 0.1127, 0.3976], ["H", "2a", 0.3354, 0.9415, 0.7784], ["H", "2a", 0.3671, 0.0156, 0.5158], ["H", "2a", 0.3578, 0.1764, 0.6098], ["H", "2a", 0.3635, 0.407, 0.2667], ["H", "2a", 0.4468, 0.1953, 0.7652], ["H", "2a", 0.4562, 0.142, 0.2395], ["H", "2a", 0.4787, 0.6345, 0.4148], ["H", "2a", 0.5033, 0.6813, 0.598]], "relaxed_in": "r²SCAN+rVV10", "starting_structure": "a measured one from the Crystallography Open Database"}}, "values": {"exfoliation_energy_meV_per_Å2": 34.7, "exfoliation_energy_meV_per_atom": 23, "layer_band_gap_eV": 3.93, "layer_gap_is_direct": false, "layer_least_direct_gap_eV": 4.13, "layer_valence_top_at": "X", "layer_conduction_bottom_at": "Y", "layer_band_gap_hse06_eV": 4.45, "layer_band_gap_with_spin_orbit_eV": 3.76, "layer_ionisation_energy_eV": 4.73, "layer_electron_affinity_eV": 0.79, "layer_magnetic_order": "none", "layer_thickness_between_outermost_nuclei_Å": 14.45, "layer_strain_when_freed_percent": {"least": -3.6, "greatest": 1.7}, "layer_spacing_in_the_crystal_Å": 14.66, "shortest_contact_between_layers_Å": 1.76}, "ground_state": {"method": "r²SCAN+rVV10", "program": "dft", "energy_above_hull_meV_per_atom": 94, "magnetic_order": "none"}, "notes_on_the_results": {"notes": ["The layer changes its shape when it's freed, with atoms moving by up to 0.6 Å.", "Where the edges lie is less sure than the gap, since other valleys may come close.", "In HSE06, by the DFT code, at the same positions and without spin–orbit coupling, the layer's gap is 4.45 eV, indirect by 0.41 eV. The crystal's gap in HSE06 is 4.68 eV.", "In the DFT code's r²SCAN+rVV10, the layer's gap is 3.76 eV with spin–orbit coupling and 3.93 eV without. The edges weren't searched for, so the gap with it may be narrower.", "The remaining notes are on the crystal's structure and ground state.", "The ground state's band edges weren't searched for again with spin–orbit coupling, so its gap with that may be too wide."]}, "run_times": {"this_property": ["r²SCAN+rVV10 single point, 15 runs (76 atoms): from 13 s to 43 s (both of those: 30 k-points) on 16 vCPUs, summing to 7.0 min.", "r²SCAN+rVV10 relaxation in a fixed cell, 9 runs (76 atoms): from 42 s (15 k-points, cell with vacuum, 10 steps) to 1.8 min (30 k-points, 13 steps) on 16 vCPUs, summing to 11 min.", "r²SCAN+rVV10 single point with band energies, 5 runs (76 atoms, 15 k-points, cell with vacuum): from 89 s (bands at 43 k-points) to 2.3 min (bands at 32 k-points) on 16 vCPUs (Intel Xeon), summing to 9.3 min.", "HSE06 single point with band energies, 2 runs (76 atoms): 35 s (6 k-points, bands at 3 k-points, cell with vacuum) and 53 s (8 k-points, bands at 2 k-points) on 32 vCPUs.", "r²SCAN+rVV10+SOC single point with band energies (76 atoms, 8 k-points, bands at 14 k-points, cell with vacuum): 89 s on 16 vCPUs (Intel Xeon).", "Together these used 8.5 vCPU-hours."]}}